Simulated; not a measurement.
{"material": "amorphous Sn₆₄Ga₃₆ oxide", "family": "amorphous oxide semiconductors", "design": {"base": "Sn", "second": "Ga", "second_percent": 36, "third": null, "third_percent": 0, "fourth": null, "fourth_percent": 0}, "nominal_atomic_percent": {"Ga": 12.77, "O": 64.54, "Sn": 22.7}, "method": "One cell of this glass, which learned potentials quenched from the melt and DFT then relaxed. One cell's values scatter about the glass's. Springs kept the hot anions from pairing. So fast a quench leaves more disorder than a real glass has, and the composition may really crystallise or unmix. VASP then calculated the cells in r²SCAN+rVV10 at one k-point, without spin. A cell counts as relaxed if no force is over 0.15 eV/Å. A learned potential proposes how the ions follow a strain or a field, and directions in which it slides are pinned. That can leave one cell's modulus a fifth too high. The moduli are Voigt's averages, an upper bound. Neighbours are counted within 1.32 times the cation's usual distance to its three nearest anions, and their means are over the cations. The mean bond length averages each kind of bond's median. The formation energy is from the elements' crystals and molecules, whose runs had their own cutoff and k-meshes, with no correction. The electrons' responses are plain r²SCAN's. ε∞ is from our DFT code, by perturbation theory on a 3×3×3 mesh, with the cells as VASP had relaxed them. The ions' part of κ is VASP's, with Born charges from a finite field at one k-point. The spectrum is VASP's, of independent electrons on a 3×3×3 mesh, with the empty bands raised by HSE06's shift. Tauc's line is fitted where α is 30,000 to 200,000 per cm, and no gap is given where it ends well below the cells' lowest transitions. The index is at 633 nm, from our DFT code's ε∞, with that spectrum's dispersion.", "check_against_measurements": {"summary": "Against measurements on dense films and bulk glasses of oxides and oxynitrides, this method's mean error, and its root-mean-square error in a change, were: density 1% low and 5% (45 cases); Young's modulus 18% low and 21% (29 cases); index 1% high and 3% (34 cases); dielectric constant κ 3% low and 37% (76 cases); Tauc gap 13% low and 23% (31 cases, and 1 with no value). Over amorphous materials of all sorts, they were 1% high and 2% for 50 bond lengths, and 1% high and 13% for 53 coordination numbers. No formation energy or thermal conductivity was compared. Those cases had ε∞ from VASP's finite field at one k-point, so the index and κ with our DFT code's ε∞ haven't been compared with measurements.", "properties": {"density": {"bar": "met", "least_change_taken_as_resolved": "12%"}, "Young's modulus": {"bar": "missed, with an error in a change of 21% (23% among films), against a bar of 11% and 64% for predicting no change", "least_change_taken_as_resolved": "26%"}, "refractive index": {"bar": "missed, with an error in a change of 4.1% among films, against a bar of 3.5% and 19% for predicting no change", "least_change_taken_as_resolved": "7%"}, "dielectric constant κ": {"bar": "missed, with an error in a change of 37% (45% among films), against a bar of 15% and 90% for predicting no change", "least_change_taken_as_resolved": "57%"}, "mean bond length": {"bar": "missed, with an error in a change of 2.7% among films, against a bar of 2% and 22% for predicting no change", "least_change_taken_as_resolved": "4%"}, "mean coordination number": {"bar": "missed, with an error in a change of 13% (15% among films), against a bar of 10% and 69% for predicting no change", "least_change_taken_as_resolved": "17%"}}}, "atoms_in_the_cell": {"Ga": 14, "O": 67, "Sn": 23}, "density_g_per_cm3": 6.084, "youngs_modulus_gpa": 122.985, "mean_coordination": 5.378, "mean_bond_length_angstrom": 2.0, "formation_energy_ev_per_atom": -1.823, "static_dielectric_constant": 13.687, "refractive_index": 2.054, "bulk_modulus_gpa": 98.955, "shear_modulus_gpa": 47.563, "electronic_dielectric_constant": 4.037, "hse06_gap_between_levels_at_gamma_ev": 2.247, "failures": [], "structure_from_the_learned_potential": {"cubic_cell_side_angstrom": 10.933, "positions_angstrom": {"Ga": [[6.801, 9.749, 2.13], [3.78, 8.16, 9.084], [1.766, 5.696, 3.753], [3.298, 2.982, 4.29], [1.75, 6.031, 7.215], [9.15, 9.78, 8.545], [4.142, 0.984, 9.261], [9.331, 9.304, 0.569], [6.067, 3.661, 9.322], [9.95, 6.179, 2.267], [4.457, 7.509, 1.21], [3.376, 4.03, 1.331], [8.792, 1.191, 6.065], [3.212, 8.254, 4.923]], "O": [[0.019, 6.733, 7.361], [5.14, 7.792, 7.751], [9.145, 7.968, 10.027], [4.328, 3.108, 5.891], [2.156, 7.865, 6.376], [2.223, 0.784, 10.055], [7.291, 2.528, 8.759], [9.123, 4.718, 5.611], [9.46, 10.895, 4.816], [7.419, 8.997, 0.634], [7.177, 9.395, 8.622], [9.264, 2.93, 3.508], [0.499, 9.596, 3.683], [6.703, 3.456, 2.589], [10.103, 7.655, 4.948], [6.042, 0.462, 2.469], [7.193, 7.117, 5.895], [1.3, 5.086, 5.474], [9.12, 5.208, 0.924], [3.965, 2.373, 1.658], [3.681, 5.765, 0.787], [0.275, 9.723, 0.746], [8.808, 10.569, 2.172], [1.675, 4.249, 8.144], [9.193, 10.723, 10.157], [5.856, 6.532, 2.104], [4.294, 2.928, 9.353], [6.065, 5.063, 4.872], [0.359, 9.694, 8.519], [7.385, 8.799, 3.645], [10.412, 2.069, 5.831], [1.572, 2.412, 4.557], [5.061, 7.918, 10.415], [4.337, 1.464, 4.122], [1.844, 4.112, 0.23], [10.923, 1.89, 8.707], [2.5, 10.559, 1.934], [3.231, 10.001, 4.573], [5.95, 3.866, 0.224], [0.735, 6.766, 1.512], [7.166, 6.022, 10.469], [5.435, 0.871, 7.751], [8.108, 5.756, 3.222], [3.486, 5.494, 6.731], [2.373, 7.409, 3.471], [7.948, 1.95, 0.605], [5.962, 10.393, 5.592], [3.849, 9.925, 8.55], [9.594, 8.022, 2.122], [2.881, 1.563, 7.656], [5.507, 4.706, 7.953], [2.483, 6.899, 9.009], [2.729, 8.132, 0.621], [9.491, 3.78, 9.558], [0.24, 5.666, 9.897], [7.297, 2.185, 5.452], [3.042, 4.446, 3.198], [9.295, 8.769, 7.019], [0.29, 1.161, 2.62], [4.797, 7.348, 4.973], [4.984, 8.997, 2.306], [8.789, 0.557, 7.743], [0.106, 5.007, 3.235], [1.038, 10.617, 6.258], [10.646, 1.978, 0.333], [5.285, 0.664, 10.663], [8.197, 6.185, 8.178]], "Sn": [[0.355, 8.685, 6.697], [1.897, 6.286, 10.856], [7.642, 3.932, 4.344], [5.62, 9.786, 7.447], [10.813, 3.768, 4.861], [5.883, 1.983, 1.076], [3.532, 3.639, 7.662], [1.166, 0.602, 0.783], [1.31, 0.494, 8.181], [9.349, 1.624, 1.978], [4.163, 10.726, 3.008], [9.388, 9.166, 3.773], [9.195, 5.818, 9.853], [5.419, 6.132, 6.579], [9.076, 6.678, 6.48], [0.543, 3.581, 9.719], [0.55, 0.608, 4.568], [6.532, 6.992, 3.959], [1.394, 8.651, 2.084], [7.106, 5.083, 1.375], [5.451, 1.4, 5.828], [8.891, 1.74, 9.533], [7.001, 7.932, 9.934]]}}, "structure_relaxed_by_dft": {"cubic_cell_side_angstrom": 10.926, "positions_angstrom": {"Ga": [[6.803, 9.741, 2.132], [3.753, 8.165, 9.085], [1.775, 5.697, 3.741], [3.322, 2.994, 4.289], [1.745, 6.022, 7.214], [9.141, 9.766, 8.542], [4.141, 0.982, 9.27], [9.328, 9.314, 0.57], [6.05, 3.697, 9.335], [9.94, 6.172, 2.271], [4.448, 7.512, 1.207], [3.399, 4.021, 1.319], [8.801, 1.192, 6.057], [3.201, 8.271, 4.923]], "O": [[0.006, 6.726, 7.372], [5.094, 7.798, 7.727], [9.142, 7.972, 10.004], [4.344, 3.108, 5.905], [2.154, 7.866, 6.384], [2.239, 0.781, 10.052], [7.26, 2.544, 8.758], [9.124, 4.707, 5.609], [9.474, 10.894, 4.81], [7.414, 8.967, 0.638], [7.164, 9.365, 8.597], [9.263, 2.924, 3.512], [0.505, 9.579, 3.684], [6.707, 3.449, 2.597], [10.098, 7.622, 4.925], [6.05, 0.464, 2.471], [7.18, 7.117, 5.896], [1.292, 5.089, 5.472], [9.107, 5.195, 0.919], [3.956, 2.34, 1.653], [3.683, 5.769, 0.775], [0.283, 9.743, 0.732], [8.8, 10.572, 2.168], [1.662, 4.24, 8.15], [9.173, 10.731, 10.154], [5.849, 6.525, 2.103], [4.28, 2.93, 9.356], [6.056, 5.06, 4.87], [0.36, 9.67, 8.53], [7.391, 8.784, 3.644], [10.429, 2.069, 5.838], [1.592, 2.409, 4.541], [5.059, 7.926, 10.402], [4.364, 1.474, 4.12], [1.859, 4.096, 0.222], [10.92, 1.867, 8.715], [2.512, 10.544, 1.932], [3.21, 10.032, 4.58], [5.904, 3.874, 0.254], [0.738, 6.752, 1.509], [7.151, 6.003, 10.458], [5.446, 0.863, 7.754], [8.108, 5.762, 3.223], [3.478, 5.477, 6.708], [2.373, 7.421, 3.461], [7.953, 1.97, 0.601], [5.953, 10.381, 5.579], [3.816, 9.938, 8.541], [9.614, 8.032, 2.116], [2.871, 1.572, 7.636], [5.486, 4.746, 7.978], [2.475, 6.875, 8.997], [2.715, 8.136, 0.594], [9.477, 3.77, 9.531], [0.231, 5.649, 9.906], [7.298, 2.187, 5.451], [3.075, 4.458, 3.191], [9.283, 8.774, 6.988], [0.298, 1.153, 2.626], [4.785, 7.355, 4.968], [4.978, 8.986, 2.326], [8.766, 0.556, 7.739], [0.114, 4.983, 3.22], [1.035, 10.603, 6.266], [10.667, 2.005, 0.353], [5.307, 0.65, 10.661], [8.187, 6.181, 8.166]], "Sn": [[0.353, 8.674, 6.705], [1.893, 6.271, 10.845], [7.639, 3.934, 4.348], [5.602, 9.776, 7.435], [10.816, 3.76, 4.851], [5.89, 1.974, 1.079], [3.516, 3.632, 7.661], [1.194, 0.623, 0.799], [1.321, 0.478, 8.183], [9.354, 1.631, 1.974], [4.168, 10.732, 3.01], [9.388, 9.16, 3.782], [9.185, 5.805, 9.836], [5.404, 6.132, 6.571], [9.067, 6.669, 6.465], [0.538, 3.559, 9.728], [0.583, 0.598, 4.566], [6.516, 6.992, 3.958], [1.378, 8.646, 2.067], [7.098, 5.078, 1.382], [5.46, 1.4, 5.831], [8.862, 1.742, 9.51], [6.998, 7.918, 9.926]]}}, "run_times": ["melt and quench on the learned potential PET-MAD-S 1.6, 2 runs (96 to 104 atoms): 2,945 to 3,373 s each on 16 vCPUs (AMD EPYC).", "r²SCAN response to a field in our DFT code, 4 runs (96 to 104 atoms): 26 to 40 s each on one H100."]}